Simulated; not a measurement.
{"formula": "Bi2SnS4", "space_group": "R-3m", "property": "one free layer's structure and bands, and the energy to peel it off the crystal", "method": {"name": "r²SCAN+rVV10, with HSE06 for the gap that is marked so", "program": "dft", "known_error": "In our tests its exfoliation energies lay within the wide scatter of measurements for three crystals and 35% under the one measurement for a fourth, the gaps of 11 monolayers were on average a fifth narrower than tunnelling spectra give on a substrate (which itself narrows them), and the ionisation energies of three dichalcogenides were within 0.15 eV of the usual values on a substrate, so that with the narrow gaps their affinities came out 0.4 to 0.6 eV too large, while wide-gap BN's ionisation energy was 1.5 eV too small. Those tests were all without HSE06."}, "notes": ["Here k is in the reciprocal vectors of the layer's cell.", "The layer's other figures leave out spin–orbit coupling.", "The shortest contact between the crystal's layers is S–S.", "The layer was relaxed with about 14 Å of vacuum between its images, keeping its symmetry, and wasn't tested for distortions or unstable vibrations. Its cell is converged to about 0.3% by its stress, with any steps made between relaxations in fixed cells.", "The space group and the ground state are the bulk crystal's, as are the sizes of the errors in the later notes, though their warnings about the method hold for the layer too.", "The remaining notes are on the crystal's structure and ground state.", "The ground state's two gaps alone don't show whether spin–orbit coupling has inverted the bands.", "Without spin–orbit coupling, the gap in r²SCAN+rVV10 of a compound of Pb, Bi or Po can be far wider than the real one, as it is in PbTe and Bi₂Te₃.", "With spin–orbit coupling a gap in r²SCAN+rVV10 is usually too narrow, unless the bands are inverted, so it needn't be nearer the real one than the gap without."], "caution": "Some of these results are doubtful; see the notes after them.", "values": {"exfoliation_energy_meV_per_Å2": 17.6, "exfoliation_energy_meV_per_atom": 35, "layer_band_gap_eV": 0.95, "layer_gap_is_direct": false, "layer_least_direct_gap_eV": 1.15, "layer_valence_top_at": "a point near k = (0.06, 0.04)", "layer_conduction_bottom_at": "Γ", "layer_band_gap_hse06_eV": 1.18, "layer_band_gap_with_spin_orbit_eV": 0.53, "layer_ionisation_energy_eV": 6.14, "layer_electron_affinity_eV": 5.19, "layer_magnetic_order": "none", "layer_thickness_between_outermost_nuclei_Å": 9.99, "layer_strain_when_freed_percent": -0.2, "layer_spacing_in_the_crystal_Å": 12.71, "shortest_contact_between_layers_Å": 3.61}, "structure": {"free_layer": {"layer_group_in_its_standard_setting": "p-3m1", "cell": {"a": 4.027, "b": 4.027, "gamma": 120.0}, "columns": ["element", "x", "y", "height_Å"], "atoms": [["Bi", 0.6667, 0.3333, -3.578], ["Bi", 0.3333, 0.6667, 3.578], ["Sn", 0.0, 0.0, 0.0], ["S", 0.0, 0.0, -4.995], ["S", 0.3333, 0.6667, -1.695], ["S", 0.6667, 0.3333, 1.695], ["S", 0.0, 0.0, 4.995]], "relaxed_in": "r²SCAN+rVV10"}, "bulk_crystal": {"cell": {"a": 4.036, "c": 38.141}, "sites": [["Bi", "6c", 0, 0, 0.4269], ["Sn", "3a", 0, 0, 0], ["S", "6c", 0, 0, 0.1305], ["S", "6c", 0, 0, 0.2891]], "relaxed_in": "r²SCAN+rVV10", "starting_structure": "a calculated one, made by putting other elements into a structure from the Materials Project or the Crystallography Open Database and relaxing it with the learned potential PET-OMat"}}, "ground_state": {"method": "r²SCAN+rVV10", "program": "dft", "energy_above_hull_meV_per_atom": 48, "magnetic_order": "none"}, "notes_on_the_results": {"notes": ["Where the edges lie is less sure than the gap, since other valleys may come close.", "In HSE06, by the DFT code, at the same positions and without spin–orbit coupling, the layer's gap is 1.18 eV, indirect by 0.18 eV. The crystal's gap in HSE06 is 1.03 eV.", "In the DFT code's r²SCAN+rVV10, the layer's gap is 0.53 eV with spin–orbit coupling and 0.95 eV without.", "The remaining notes are on the crystal's structure and ground state.", "Another structure of this formula, one built by analogy with a form of PbBi₂S₄, in space group Pnma, lies 27 meV per atom below the crystal."]}, "run_times": {"this_property": ["r²SCAN+rVV10 single point, 7 runs (7 atoms): from 6 s (36 k-points, cell with vacuum) to 12 s (192 k-points) on 4 vCPUs (AMD EPYC), summing to 66 s.", "r²SCAN+rVV10 single point (7 atoms, 192 k-points): 6 s on 16 vCPUs (AMD EPYC).", "r²SCAN+rVV10 relaxation in a fixed cell, 3 runs (7 atoms, 64 k-points, cell with vacuum): from 12 s to 13 s (both of those: 5 steps) on 4 vCPUs (AMD EPYC), summing to 38 s.", "r²SCAN+rVV10 single point with band energies, 6 runs (7 atoms, 36 k-points, cell with vacuum): from 10 s (bands at 21 k-points) to 20 s (bands at 62 k-points) on 4 vCPUs (AMD EPYC), summing to 79 s.", "HSE06 single point with band energies, 2 runs (7 atoms): 12 s (100 k-points, bands at 4 k-points) and 29 s (98 k-points, bands at 3 k-points, cell with vacuum) on 16 vCPUs (AMD EPYC).", "r²SCAN+rVV10+SOC single point with band energies, 2 runs (7 atoms, 25 k-points, cell with vacuum): 7 s (bands at 11 k-points) and 9 s (with a search for the band edges over many further k-points) on 16 vCPUs (AMD EPYC).", "Together these used 29 vCPU-minutes."]}}